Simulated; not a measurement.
{"material": "amorphous Cu₅₀Mo₅₀", "nominal_atomic_percent": {"Cu": 50.0, "Mo": 50.0}, "how_its_cells_were_made": "The learned potential PET-MAD-S 1.6 cooled 6 melts of about 100 atoms (starting temperature 1700 to 1900 K) at 14 to 45 K/ps, with its pressure corrected to DFT's, to 45% of their starting temperature, and then to 300 K in a few ps. VASP, in r²SCAN at one k-point, without spin, then relaxed each glass's atoms and volume at 0 K. So fast a quench leaves more disorder than a real glass has, and the composition may really crystallise or unmix.", "caution": "Some of these results are doubtful; see the notes after them.", "cells": 6, "density": {"method": "The volume that VASP's r²SCAN gave after the learned potential's quench.", "known_error": "Against 31 measured amorphous metals it was 3% high on average, and its root-mean-square error in a change was 9%.", "g_per_cm3": 9.5}, "resistivity": {"method": "Calculated by the Kubo–Greenwood formula, in r²SCAN without spin, by our plane-wave PAW DFT code, at 500 eV on a shifted 3×3×3 mesh. The formula's delta function is broadened to a half-width of 0.1 eV at 1/e of its height. The cells' conductivities are averaged over the axes and then over the cells. The structure is VASP's relaxed one, with no thermal motion, so the temperature enters only by the Fermi function. Spin–orbit coupling, localisation beyond the cell, and a real sample's impurities, voids and surfaces are left out.", "known_error": "It narrowly missed our bar on 93 measured amorphous metals with under 40% of Mn, Fe and Co. It was about 10% low on average, and the root-mean-square error of the logarithm was 26% (32% among films), against 53% for one constant. By a split made afterwards, the 71 that are based on transition metals give 21% against 28%, with 83% of clearly different pairs in the right order, where our bar is 85%. All ten that measure over 300 µΩ cm came out at 0.4 to 0.7 of that. Only one of the 93 held nitrogen, and none was a boride or phosphide of an early transition metal.", "numerical_tests": "In tests on other cells, a 4×4×4 mesh moved seven resistivities by −2 to +7%. In PBEsol, 200 atoms moved three glasses' by about 1%, and raised a better conductor's by 19%. Our own sum on VASP's matrix elements agreed within 3% in three cells, in r²SCAN and PBEsol.", "cautions": ["Some of these results are doubtful; see the notes after them."], "at_300_k_microohm_cm": 125.0, "its_standard_error_over_the_cells": 2.0, "by_cell_microohm_cm": {"1": 121.0, "2": 127.0, "3": 126.0, "4": 126.0, "5": 134.0, "6": 118.0}, "at_other_broadenings_microohm_cm": {"0.05 eV": 132.0, "0.2 eV": 121.0, "0.4 eV": 119.0}, "notes_on_the_results": {"cautions": ["In cell 5, Bragg reflections are stronger than in most of our glasses, and such partial order can lower the resistivity.", "Among the checked alloys that were calculated at 100 to 200 µΩ cm, one constant did as well as this method (22%), so a small difference from another such alloy may not be real."]}}, "thermal_conductivity": {"method": "The electrons' part is from the same Kubo–Greenwood sums, in r²SCAN without spin, by our plane-wave PAW DFT code. The vibrations' part is by the harmonic theory of Allen and Feldman, in r²SCAN without spin, by our plane-wave PAW DFT code. That relaxed the atoms of cells 1 and 2 again, and found the force constants by perturbation theory, at 500 eV and Γ with the levels smeared by 0.2 eV. They were interpolated to 4×4×4 wavevectors, and the theory's delta function was given a standard deviation of 0.55 meV. The structure is frozen at every temperature. Anharmonicity and the long free paths of sound waves are left out.", "known_error": "It failed our check on 17 totals from laboratories, with a root-mean-square error of the logarithm of 44%, against 42% for a guess from one resistivity for all. Without one paper's three Fe–Sn films, whose values are indirect, those are 27 and 39%. By a split made afterwards, the seven non-magnetic ones, all bulk glasses of Zr or Pd, give 9 and 15%, but are too few to judge by. The electrons' part has the resistivity's error. In five non-magnetic glasses the vibrations' part was 0.4 to 0.8 of what the measured total leaves after the Wiedemann–Franz law. Only room temperature was compared.", "total_at_300_k_w_per_m_k": 6.74, "electrons_part_at_300_k_w_per_m_k": 5.89, "their_lorenz_number_v2_per_k2": 2.45e-08, "vibrations_part_at_300_k_w_per_m_k": 0.85, "total_by_temperature_w_per_m_k": {"100 K": 2.59, "150 K": 3.68, "200 K": 4.71, "250 K": 5.73, "300 K": 6.74, "400 K": 8.79, "500 K": 10.8, "600 K": 12.9}}, "thermopower": {"method": "The same Kubo–Greenwood sums, in r²SCAN without spin, by our plane-wave PAW DFT code.", "known_error": "It isn't converged in the mesh or the broadening, and halving or doubling that flipped its sign in about a third of 270 alloys. In three papers' nine glasses, eight of them based on Ca or Ga, its sign was right, and its root-mean-square error was 4 µV/K, against 6 for guessing zero. It didn't follow their changes with composition.", "at_300_k_microvolt_per_k": 3.0, "its_standard_error_over_the_cells": 1.0, "at_other_broadenings_microvolt_per_k": {"0.05 eV": 5.5, "0.2 eV": 1.5}}, "density_of_states": {"method": "Our sums over the same levels, in r²SCAN without spin, by our plane-wave PAW DFT code, each broadened by exp(−x²/s²) with s = 0.15 eV, and counting both spins.", "known_error": "It wasn't checked against measurements. A measured Sommerfeld coefficient is larger than the bare one, by the electrons' coupling to vibrations and spins.", "at_the_fermi_level_per_ev_and_atom": 0.62, "bare_sommerfeld_coefficient_mj_per_k2_and_mole_of_atoms": 1.5, "by_depth_below_the_fermi_level_per_ev_and_atom": {"0.5 eV": 0.72, "1 eV": 0.87, "1.5 eV": 1.07, "2 eV": 1.72, "2.5 eV": 2.19, "3 eV": 2.19, "3.5 eV": 2.17, "4 eV": 2.07, "4.5 eV": 1.57, "5 eV": 1.08, "5.5 eV": 0.41, "6 eV": 0.21, "6.5 eV": 0.13, "7 eV": 0.13, "7.5 eV": 0.07, "8 eV": 0.07}}, "thermodynamics": {"method": "Our harmonic sums over the modes of cells 1 and 2, in r²SCAN without spin, by our plane-wave PAW DFT code, at constant volume and with no part for electrons or spins.", "known_error": "They weren't checked against measurements. They leave out anharmonicity, expansion, the glass transition and the configurational entropy.", "heat_capacity_j_per_g_k": {"100 K": 0.198, "150 K": 0.25, "200 K": 0.275, "250 K": 0.287, "300 K": 0.295, "400 K": 0.302, "500 K": 0.306, "600 K": 0.308}, "vibrational_entropy_at_300_k_j_per_k_and_mole_of_atoms": 33.9, "zero_point_energy_mev_per_atom": 30.9}, "notes_on_the_results": {"caution": ["Some or all of this alloy's cells have partly unmixed, into domains about as wide as a cell. So the values can depend on the cell's size, and needn't be a uniform glass's."], "remarks": ["2 of the 6 melts showed Bragg peaks at first, and ended amorphous only when cooled again, faster."]}, "run_times": ["r²SCAN ground state and Kubo–Greenwood sums in our DFT code, 6 runs (100 atoms): 260 to 328 s each on 16 vCPUs (AMD EPYC).", "r²SCAN relaxation, perturbation theory and Allen–Feldman sums in our DFT code, 2 runs (100 atoms): 864 to 877 s each on 16 vCPUs (AMD EPYC)."]}